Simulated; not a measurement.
{"formula": "Ti2Pd9Zn", "space_group": "P4/mmm", "property": "electric field gradients and quadrupole couplings", "method": {"name": "r²SCAN", "program": "our DFT code", "known_error": "In our tests on 74 crystals, 83 quadrupole couplings of various elements lay typically 10% from the measured ones, and within 25% four times in five, though small ones can be far off."}, "notes": ["The gradients are for atoms at rest. Vzz is the tensor's principal value of largest size. A coupling is the size of eQVzz/h, for the isotope's tabulated quadrupole moment Q (Stone, IAEA, INDC(NDS)-0833, 2021). A site's number counts its element's sites in the structure's order."], "caution": "Some of these results are doubtful; see the notes after them.", "values": {"sites": {"Ti": {"Vzz_1e21_V_per_m2": 0.06, "asymmetry": 0.0, "isotope": "49Ti", "quadrupole_coupling_size_MHz": 0.378, "highest_NQR_line_MHz": 0.081}, "Pd1": {"Vzz_1e21_V_per_m2": -2.89, "asymmetry": 0.0, "isotope": "105Pd", "quadrupole_coupling_size_MHz": 46.2, "highest_NQR_line_MHz": 13.9}, "Pd2": {"Vzz_1e21_V_per_m2": -6.95, "asymmetry": 0.25, "isotope": "105Pd", "quadrupole_coupling_size_MHz": 111, "highest_NQR_line_MHz": 32.9}, "Pd3": {"Vzz_1e21_V_per_m2": -7.64, "asymmetry": 0.0, "isotope": "105Pd", "quadrupole_coupling_size_MHz": 122, "highest_NQR_line_MHz": 36.6}, "Pd4": {"Vzz_1e21_V_per_m2": -7.15, "asymmetry": 0.14, "isotope": "105Pd", "quadrupole_coupling_size_MHz": 114, "highest_NQR_line_MHz": 34.1}, "Zn": {"Vzz_1e21_V_per_m2": 0.78, "asymmetry": 0.0, "Vzz_axis": "along c", "isotope": "67Zn", "quadrupole_coupling_size_MHz": 2.29, "highest_NQR_line_MHz": 0.688}}}, "structure": {"cell": {"a": 3.902, "c": 11.592}, "sites": [["Ti", "2g", 0, 0, 0.3263], ["Pd", "1c", 0.5, 0.5, 0], ["Pd", "2e", 0, 0.5, 0.5], ["Pd", "2h", 0.5, 0.5, 0.335], ["Pd", "4i", 0, 0.5, 0.1693], ["Zn", "1a", 0, 0, 0]], "relaxed_in": "r²SCAN", "starting_structure": "a calculated one from the Alexandria database"}, "ground_state": {"method": "r²SCAN", "program": "our DFT code", "energy_above_hull_meV_per_atom": 3, "magnetic_order": "none"}, "notes_on_the_results": {"notes": ["The gradient at Pd1, Pd2, Pd3 and Pd4 is what is left of large parts that cancel. In our repeats of gradients over 0.3 × 10²¹ V/m² that passed our other checks, our DFT code's and VASP's sizes differed by over a quarter at 3 of 36 sites of Pd and 12 of 55 of Pt.", "At Ti, Pd1, Pd2, Pd3 and Pd4, a coarser mesh of k-points may change the gradient by up to a quarter, or by 0.04 × 10²¹ V/m² where it is small."]}, "run_times": {"this_property": ["Our DFT code, r²SCAN single point with electric field gradients (12 atoms, 1,024 k-points): 15 s on 16 vCPUs (AMD EPYC).", "Our DFT code, r²SCAN single point with electric field gradients (12 atoms, 486 k-points): 27 s on 4 vCPUs (AMD EPYC).", "Together these used 5.8 vCPU-minutes."]}}